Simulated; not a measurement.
{"formula": "RbCaCoH6", "space_group": "F-43m", "property": "electric field gradients and quadrupole couplings", "method": {"name": "r²SCAN", "program": "dft", "known_error": "In our tests on 74 crystals, 83 quadrupole couplings of various elements lay typically 10% from the measured ones, and within 25% four times in five, though small ones can be far off."}, "notes": ["The gradients are for atoms at rest. Vzz is the tensor's principal value of largest size. A coupling is the size of eQVzz/h, for the isotope's tabulated quadrupole moment Q (Stone, IAEA, INDC(NDS)-0833, 2021).", "Our tests had no ²H.", "The remaining notes are on the crystal's structure and ground state.", "The gap in r²SCAN is typically 20 to 30% too narrow, by our tests."], "values": {"sites": {"Rb": {"Vzz_1e21_V_per_m2": 0.0}, "Ca": {"Vzz_1e21_V_per_m2": 0.0}, "Co": {"Vzz_1e21_V_per_m2": 0.0}, "H": {"Vzz_1e21_V_per_m2": 0.98, "asymmetry": 0.02, "Vzz_axis": "along ⟨100⟩ (towards a neighbouring Co)", "isotope": "2H", "quadrupole_coupling_size_MHz": 0.068, "highest_NQR_line_MHz": 0.051}}}, "structure": {"cell": {"a": 7.528}, "sites": [["Rb", "4a", 0, 0, 0], ["Ca", "4b", 0.5, 0.5, 0.5], ["Co", "4c", 0.25, 0.25, 0.25], ["H", "24g", 0.0446, 0.25, 0.25]], "relaxed_in": "r²SCAN", "starting_structure": "a calculated one, made by putting other elements into a structure from the Materials Project or the Crystallography Open Database and relaxing it with the learned potential PET-OMat"}, "ground_state": {"method": "r²SCAN", "program": "dft", "energy_above_hull_meV_per_atom": 51, "magnetic_order": "none"}, "notes_on_the_results": {"notes": ["Among the atoms of H, Vzz lies along 3 different directions."]}, "run_times": {"this_property": ["r²SCAN single point with electric field gradients (9 atoms, 7×7×7 k-mesh): 6 s on 4 vCPUs (Intel Xeon)."]}}